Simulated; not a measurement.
{"formula": "C9H4MnN2O4", "space_group": "P2_1/c", "property": "one free layer's structure and bands, and the energy to peel it off the crystal", "method": {"name": "r²SCAN+rVV10, with HSE06 for the gap that is marked so", "program": "dft", "known_error": "Layers with moments or a Hubbard U are all but untested against measurement, and in our tests of r²SCAN+rVV10 on others its exfoliation energies lay within the wide scatter of measurements for three crystals and 35% under the one measurement for a fourth, the gaps of 11 monolayers were on average a fifth narrower than tunnelling spectra give on a substrate (which itself narrows them), and the ionisation energies of three dichalcogenides were within 0.15 eV of the usual values on a substrate, so that with the narrow gaps their affinities came out 0.4 to 0.6 eV too large, while wide-gap BN's ionisation energy was 1.5 eV too small. Those tests were all without HSE06."}, "notes": ["The layers touch through hydrogen atoms and may be held by hydrogen bonds, which hold none of the crystals in our tests.", "X lies along the layer's a, and Y along its b.", "The layer's values leave out spin–orbit coupling.", "The free layer keeps the order of spins that it has within the crystal, and no other was tried.", "The shortest contact between the crystal's layers is O–H.", "The layer was relaxed with about 14 Å of vacuum between its images, keeping its symmetry, and wasn't tested for distortions or unstable vibrations. Its cell is converged to about 0.3% by its stress, with any steps made between relaxations in fixed cells.", "The space group and the ground state are the bulk crystal's, as are the sizes of the errors in the later notes, though their warnings about the method hold for the layer too.", "The remaining notes are on the crystal's structure and ground state.", "Without a U, the gap in r²SCAN+rVV10 of a compound with moments on an open d shell can be several times too narrow.", "r²SCAN+rVV10 can choose the wrong magnetic order, or give one to a crystal that really has none."], "caution": "Some of these results are doubtful; see the notes after them.", "structure": {"free_layer": {"layer_group_in_its_standard_setting": "p2_1/b11", "cell": {"a": 5.865, "b": 17.663, "gamma": 90.0}, "columns": ["element", "x", "y", "height_Å", "moment_within_its_sphere_μB"], "atoms": [["Mn", 0.7112, 0.2026, -0.631, 4.08], ["Mn", 0.7888, 0.7026, -0.631, 4.08], ["Mn", 0.2112, 0.2974, 0.631, -4.08], ["Mn", 0.2888, 0.7974, 0.631, -4.08], ["C", 0.1695, 0.945, -2.601, 0.0], ["C", 0.3305, 0.445, -2.601, 0.0], ["C", 0.0927, 0.1462, -2.464, 0.01], ["C", 0.4073, 0.6462, -2.464, 0.01], ["C", 0.1157, 0.0212, -2.453, 0.0], ["C", 0.3843, 0.5212, -2.453, 0.0], ["C", 0.0758, 0.8103, -2.178, 0.0], ["C", 0.4242, 0.3103, -2.178, 0.0], ["C", 0.0168, 0.8928, -2.077, 0.0], ["C", 0.4832, 0.3928, -2.077, 0.0], ["C", 0.5849, 0.5455, -1.81, 0.0], ["C", 0.9152, 0.0455, -1.81, 0.0], ["C", 0.6865, 0.4166, -1.443, 0.0], ["C", 0.8135, 0.9166, -1.443, 0.0], ["C", 0.7381, 0.4931, -1.305, 0.0], ["C", 0.7619, 0.9931, -1.305, 0.0], ["C", 0.6401, 0.8609, -0.982, 0.01], ["C", 0.8599, 0.3609, -0.982, 0.01], ["C", 0.1401, 0.6391, 0.982, -0.01], ["C", 0.3599, 0.1391, 0.982, -0.01], ["C", 0.2381, 0.0069, 1.305, 0.0], ["C", 0.2619, 0.5069, 1.305, 0.0], ["C", 0.1865, 0.0834, 1.443, 0.0], ["C", 0.3135, 0.5834, 1.443, 0.0], ["C", 0.0849, 0.9545, 1.81, 0.0], ["C", 0.4151, 0.4545, 1.81, 0.0], ["C", 0.5168, 0.6072, 2.077, 0.0], ["C", 0.9832, 0.1072, 2.077, 0.0], ["C", 0.5758, 0.6897, 2.178, 0.0], ["C", 0.9242, 0.1897, 2.178, 0.0], ["C", 0.6157, 0.4788, 2.453, 0.0], ["C", 0.8843, 0.9788, 2.453, 0.0], ["C", 0.5927, 0.3538, 2.464, -0.01], ["C", 0.9073, 0.8538, 2.464, -0.01], ["C", 0.6695, 0.555, 2.601, 0.0], ["C", 0.8305, 0.055, 2.601, 0.0], ["O", 0.1183, 0.7816, -3.258, 0.0], ["O", 0.3817, 0.2816, -3.258, 0.0], ["O", 0.6296, 0.7962, -1.525, 0.01], ["O", 0.8704, 0.2962, -1.525, 0.01], ["O", 0.0817, 0.7731, -1.033, -0.01], ["O", 0.4183, 0.2731, -1.033, -0.01], ["O", 0.504, 0.8816, -0.07, -0.01], ["O", 0.996, 0.3816, -0.07, -0.01], ["O", 0.004, 0.6184, 0.07, 0.01], ["O", 0.496, 0.1184, 0.07, 0.01], ["O", 0.5817, 0.7269, 1.033, 0.01], ["O", 0.9183, 0.2269, 1.033, 0.01], ["O", 0.1296, 0.7038, 1.525, -0.01], ["O", 0.3704, 0.2038, 1.525, -0.01], ["O", 0.6183, 0.7184, 3.258, 0.0], ["O", 0.8817, 0.2184, 3.258, 0.0], ["N", 0.2226, 0.0869, -2.853, 0.0], ["N", 0.2774, 0.5869, -2.853, 0.0], ["N", 0.5937, 0.6243, -1.833, 0.01], ["N", 0.9063, 0.1243, -1.833, 0.01], ["N", 0.0937, 0.8757, 1.833, -0.01], ["N", 0.4063, 0.3757, 1.833, -0.01], ["N", 0.7226, 0.4131, 2.853, 0.0], ["N", 0.7774, 0.9131, 2.853, 0.0], ["H", 0.1258, 0.5919, -3.318, 0.0], ["H", 0.3742, 0.0919, -3.318, 0.0], ["H", 0.1768, 0.426, -3.099, 0.0], ["H", 0.3232, 0.926, -3.099, 0.0], ["H", 0.1432, 0.2039, -2.666, 0.0], ["H", 0.3568, 0.7039, -2.666, 0.0], ["H", 0.6053, 0.0111, -0.834, 0.0], ["H", 0.8947, 0.5111, -0.834, 0.0], ["H", 0.1053, 0.4889, 0.834, 0.0], ["H", 0.3947, 0.9889, 0.834, 0.0], ["H", 0.6432, 0.2961, 2.666, 0.0], ["H", 0.8568, 0.7961, 2.666, 0.0], ["H", 0.6768, 0.074, 3.099, 0.0], ["H", 0.8232, 0.574, 3.099, 0.0], ["H", 0.6258, 0.9081, 3.318, 0.0], ["H", 0.8742, 0.4081, 3.318, 0.0]], "relaxed_in": "r²SCAN+rVV10"}, "bulk_crystal": {"cell": {"a": 10.19, "b": 5.897, "c": 15.686, "beta": 122.75}, "sites": [["Mn", "4e", 0.0777, 0.2149, 0.3335], ["C", "4e", 0.142, 0.6034, 0.4787], ["C", "4e", 0.1853, 0.0726, 0.7017], ["C", "4e", 0.2506, 0.6381, 0.8086], ["C", "4e", 0.3463, 0.015, 0.7879], ["C", "4e", 0.3582, 0.0822, 0.0458], ["C", "4e", 0.3756, 0.689, 0.3431], ["C", "4e", 0.3882, 0.6183, 0.6026], ["C", "4e", 0.4649, 0.1696, 0.8135], ["C", "4e", 0.4765, 0.2386, 0.0735], ["O", "4e", 0.0763, 0.4165, 0.2212], ["O", "4e", 0.1386, 0.6347, 0.7162], ["O", "4e", 0.1607, 0.1098, 0.6168], ["O", "4e", 0.263, 0.4969, 0.8732], ["N", "4e", 0.2019, 0.0856, 0.9679], ["N", "4e", 0.2483, 0.7307, 0.5572], ["H", "4e", 0.0216, 0.6556, 0.4312], ["H", "4e", 0.2249, 0.6176, 0.0791], ["H", "4e", 0.4421, 0.1756, 0.2703], ["H", "4e", 0.4539, 0.1038, 0.5327]], "relaxed_in": "r²SCAN+rVV10", "starting_structure": "a measured one from the Crystallography Open Database"}}, "values": {"exfoliation_energy_meV_per_Å2": 28.8, "exfoliation_energy_meV_per_atom": 38, "layer_band_gap_eV": 2.31, "layer_gap_is_direct": true, "layer_valence_top_at": "X", "layer_conduction_bottom_at": "X", "layer_band_gap_hse06_eV": 3.87, "layer_ionisation_energy_eV": 4.99, "layer_electron_affinity_eV": 2.67, "layer_magnetic_order": "antiferromagnetic", "layer_thickness_between_outermost_nuclei_Å": 6.64, "layer_strain_when_freed_percent": {"least": -0.6, "greatest": -0.5}, "layer_spacing_in_the_crystal_Å": 7.57, "shortest_contact_between_layers_Å": 1.73}, "ground_state": {"method": "r²SCAN+rVV10", "program": "dft", "energy_above_hull_meV_per_atom": 172, "magnetic_order": "antiferromagnetic"}, "notes_on_the_results": {"notes": ["Where the edges lie is less sure than the gap, since other valleys may come close.", "In HSE06, by the DFT code, at the same positions and without spin–orbit coupling, the layer's gap is 3.87 eV. The crystal's gap in HSE06 is 3.93 eV."]}, "run_times": {"this_property": ["r²SCAN+rVV10 single point, 19 runs (80 atoms, spin-polarised): from 30 s to 83 s (both of those: 32 k-points) on 16 vCPUs, summing to 15 min.", "r²SCAN+rVV10 relaxation in a fixed cell, 9 runs (80 atoms, spin-polarised): from 72 s (32 k-points, 9 steps) to 3.2 min (32 k-points, 10 steps) on 16 vCPUs, summing to 16 min.", "r²SCAN+rVV10 single point with band energies, 2 runs (80 atoms, 8 k-points, spin-polarised, cell with vacuum): 59 s (bands at 12 k-points) and 2.1 min (bands at 21 k-points) on 16 vCPUs.", "HSE06 single point with band energies, 2 runs (80 atoms, bands at 2 k-points, spin-polarised): 2.5 min (12 k-points) and 3.4 min (3 k-points, cell with vacuum) on 32 vCPUs (Intel Xeon).", "Together these used 12 vCPU-hours."]}}